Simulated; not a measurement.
{"material": "amorphous Si₃₄Se₆₆", "family": "infrared chalcogenide glasses", "design": {"base": "Se", "second": "Si", "second_percent": 34, "third": null, "third_percent": 0, "fourth": null, "fourth_percent": 0}, "nominal_atomic_percent": {"Se": 66.0, "Si": 34.0}, "method": "One cell of this glass, which learned potentials quenched from the melt and DFT then relaxed. One cell's values scatter about the glass's. The melts were cooled under a load, which was chosen to bring six trial glasses near their measured densities. So fast a quench leaves more disorder than a real glass has, and the composition may really crystallise or unmix. VASP then calculated the cells in r²SCAN+rVV10 at one k-point, without spin. A cell counts as relaxed if no force is over 0.15 eV/Å. A learned potential proposes how the ions follow a strain or a field, and directions in which it slides are pinned. That can leave one cell's modulus a fifth too high. The moduli are Voigt's averages, an upper bound. Neighbours are counted within 0.4 Å of the sum of their covalent radii but not across four-membered rings, and their means are over the atoms. The mean bond length averages each kind of bond's median. The formation energy is from the elements' crystals and molecules, whose runs had their own cutoff and k-meshes, with no correction. The electrons' responses are plain r²SCAN's. The spectrum is of independent electrons on a finer mesh, with the empty bands raised by HSE06's shift. Tauc's line is fitted where α is 100,000 to 400,000 per cm. The index is at 1550 nm, from that spectrum alone. The index leaves out the defects' absorption, below the Tauc gap or under 0.25 eV in r²SCAN. A nearly gapless cell's index can be a fifth from the others'.", "check_against_measurements": {"summary": "Against measurements on chalcogenide films and glasses, this method's mean error, and its root-mean-square error in a change, were: density 3% low and 4% (32 cases, and 1 with no value); Young's modulus 14% low and 20% (32 cases); index 7% high and 11% (18 cases); dielectric constant κ 4% high and 24% (8 cases, and 2 with no value); Tauc gap 22% low and 29% (27 cases). Over amorphous materials of all sorts, they were 1% high and 2% for 50 bond lengths, and 1% high and 13% for 53 coordination numbers. Between like materials the Tauc gap did no better than predicting no change. There were too few cases to judge dielectric constant κ. No formation energy or thermal conductivity was compared.", "properties": {"density": {"bar": "met", "least_change_taken_as_resolved": "10%"}, "Young's modulus": {"bar": "missed, with an error in a change of 20%, against a bar of 13% and 44% for predicting no change", "least_change_taken_as_resolved": "22%"}, "refractive index": {"bar": "missed, with an error in a change of 11%, against a bar of 3.5% and 22% for predicting no change", "least_change_taken_as_resolved": "13%"}, "mean bond length": {"bar": "missed, with an error in a change of 2.7% among films, against a bar of 2% and 22% for predicting no change", "least_change_taken_as_resolved": "4%"}, "mean coordination number": {"bar": "missed, with an error in a change of 13% (15% among films), against a bar of 10% and 69% for predicting no change", "least_change_taken_as_resolved": "17%"}}, "failed": {"Tauc gap, between like materials": "an error in a change of 29%, against a bar of 9% and 24% for predicting no change"}}, "atoms_in_the_cell": {"Se": 66, "Si": 34}, "density_g_per_cm3": 3.151, "youngs_modulus_gpa": 11.672, "mean_coordination": 2.7, "mean_bond_length_angstrom": 2.292, "formation_energy_ev_per_atom": -0.389, "static_dielectric_constant": 5.645, "refractive_index": 2.069, "tauc_gap_ev": 2.598, "bulk_modulus_gpa": 8.359, "shear_modulus_gpa": 4.605, "electronic_dielectric_constant": 4.279, "hse06_gap_between_levels_at_gamma_ev": 2.057, "failures": [], "structure_from_the_learned_potential": {"cubic_cell_side_angstrom": 14.765, "positions_angstrom": {"Se": [[7.437, 4.134, 0.143], [7.283, 12.502, 7.421], [11.623, 3.166, 0.892], [3.098, 6.456, 7.671], [6.279, 9.583, 12.762], [13.569, 6.233, 9.732], [11.629, 9.275, 10.627], [2.322, 2.946, 4.393], [13.585, 7.388, 5.401], [12.333, 0.746, 13.442], [3.446, 11.436, 3.912], [2.41, 1.376, 12.763], [6.451, 7.27, 7.017], [13.528, 11.203, 5.148], [9.868, 14.353, 8.886], [0.373, 14.535, 4.68], [11.126, 5.48, 7.144], [10.639, 9.482, 4.145], [1.576, 3.753, 9.846], [3.889, 8.421, 1.529], [0.375, 9.477, 10.489], [2.224, 8.55, 4.894], [3.305, 14.756, 2.132], [8.207, 9.141, 9.491], [0.326, 1.526, 1.175], [6.222, 0.864, 14.526], [0.642, 12.348, 1.784], [5.65, 6.601, 10.595], [9.166, 9.085, 0.32], [9.385, 11.836, 12.873], [10.102, 6.271, 11.571], [10.731, 10.788, 7.685], [14.688, 4.271, 6.411], [5.138, 3.591, 7.068], [10.704, 5.69, 3.262], [14.604, 0.429, 10.574], [8.881, 1.923, 11.991], [8.068, 4.551, 5.177], [6.171, 0.585, 9.55], [1.947, 6.522, 12.033], [2.31, 12.577, 11.793], [6.635, 13.671, 3.616], [4.903, 5.855, 4.055], [5.689, 3.337, 11.665], [7.781, 1.123, 6.17], [1.437, 5.925, 2.686], [12.221, 10.861, 0.634], [12.641, 4.711, 2.43], [3.693, 3.481, 0.914], [5.988, 2.316, 3.268], [12.191, 14.291, 2.231], [9.162, 12.666, 1.749], [1.669, 1.069, 7.75], [12.865, 2.371, 8.72], [1.16, 9.809, 13.878], [4.095, 14.599, 5.822], [14.075, 8.854, 2.289], [5.475, 11.624, 0.735], [11.411, 2.516, 5.284], [14.1, 3.708, 12.573], [8.475, 3.682, 8.9], [13.323, 7.262, 13.282], [4.6, 9.676, 9.31], [13.293, 12.117, 11.996], [10.304, 13.249, 5.245], [6.883, 9.91, 3.471]], "Si": [[8.569, 9.686, 12.96], [7.737, 14.631, 8.084], [12.895, 9.223, 4.195], [7.114, 2.551, 13.263], [0.577, 11.107, 12.065], [0.939, 14.496, 2.477], [10.329, 4.519, 5.21], [3.218, 7.213, 3.373], [4.872, 7.5, 8.653], [11.288, 11.22, 5.51], [4.858, 10.256, 2.465], [0.232, 2.802, 8.086], [0.466, 8.231, 12.412], [0.743, 2.259, 11.517], [12.494, 3.697, 6.892], [9.564, 12.685, 7.346], [7.122, 11.857, 2.301], [7.307, 2.381, 10.376], [7.395, 3.228, 6.927], [3.783, 2.27, 2.819], [13.342, 12.83, 0.879], [5.889, 2.734, 1.026], [12.176, 7.197, 11.321], [0.435, 7.618, 3.823], [12.809, 1.24, 0.872], [4.883, 5.777, 6.37], [6.254, 8.805, 10.64], [1.017, 14.343, 12.391], [4.42, 13.473, 3.875], [13.792, 13.746, 13.538], [9.565, 8.497, 11.197], [2.126, 0.952, 5.509], [0.259, 5.255, 11.18], [9.991, 11.204, 0.213]]}}, "structure_relaxed_by_dft": {"cubic_cell_side_angstrom": 14.812, "positions_angstrom": {"Se": [[7.253, 4.254, 0.082], [7.388, 12.653, 7.555], [11.506, 2.993, 1.291], [3.225, 6.542, 7.638], [6.447, 9.855, 12.563], [13.712, 6.155, 9.827], [11.832, 9.269, 10.551], [2.269, 2.927, 4.352], [13.401, 7.908, 5.812], [12.322, 0.576, 13.486], [3.42, 11.375, 3.979], [2.43, 1.247, 12.904], [6.6, 7.188, 6.91], [13.427, 11.533, 4.838], [9.894, 14.681, 8.909], [0.398, 14.522, 4.711], [11.244, 5.379, 7.329], [10.48, 9.747, 4.251], [1.658, 3.681, 10.009], [3.726, 8.479, 1.576], [0.522, 9.372, 10.701], [1.702, 8.023, 4.916], [3.269, 14.72, 2.132], [8.404, 9.202, 9.344], [0.211, 1.373, 1.15], [6.224, 0.941, 14.423], [0.635, 12.295, 1.83], [5.782, 6.781, 10.572], [9.2, 9.15, 0.157], [9.598, 11.962, 12.859], [10.165, 6.363, 11.537], [10.985, 11.187, 7.722], [0.005, 4.316, 6.535], [5.186, 3.608, 6.824], [11.194, 5.881, 3.527], [14.767, 0.263, 10.649], [8.833, 2.197, 11.939], [8.271, 4.584, 5.054], [6.16, 0.726, 9.54], [1.942, 6.361, 12.287], [2.383, 12.462, 12.143], [6.595, 13.624, 3.636], [4.783, 5.902, 3.956], [5.58, 3.465, 11.608], [7.767, 1.177, 6.126], [1.358, 5.931, 2.188], [12.255, 10.832, 0.663], [13.436, 5.14, 3.414], [3.596, 3.426, 0.9], [5.958, 2.272, 3.185], [12.202, 14.22, 2.277], [9.124, 12.691, 1.703], [1.83, 1.12, 7.767], [13.049, 2.236, 8.748], [1.129, 9.658, 14.136], [4.11, 14.639, 5.786], [13.746, 8.652, 2.378], [5.391, 11.626, 0.736], [11.571, 2.535, 5.304], [14.14, 3.543, 12.659], [8.428, 3.82, 8.82], [13.32, 7.182, 13.36], [4.83, 9.776, 9.053], [13.436, 12.029, 12.143], [10.215, 13.532, 5.242], [6.886, 9.875, 3.383]], "Si": [[8.732, 9.836, 12.836], [7.754, 0.016, 8.101], [12.768, 9.39, 4.286], [7.028, 2.706, 13.216], [0.641, 10.986, 12.315], [0.888, 14.482, 2.463], [10.55, 4.589, 5.279], [2.931, 7.105, 3.28], [5.049, 7.547, 8.548], [11.26, 11.522, 5.447], [4.807, 10.236, 2.473], [0.345, 2.806, 8.156], [0.495, 8.109, 12.612], [0.788, 2.122, 11.613], [12.623, 3.631, 6.973], [9.665, 12.971, 7.395], [7.092, 11.849, 2.252], [7.242, 2.57, 10.318], [7.45, 3.325, 6.795], [3.727, 2.208, 2.79], [13.373, 12.809, 0.949], [5.804, 2.741, 0.957], [12.287, 7.191, 11.335], [14.639, 7.115, 3.826], [12.611, 1.228, 0.906], [4.914, 5.824, 6.236], [6.424, 8.969, 10.482], [1.042, 14.255, 12.54], [4.369, 13.429, 3.881], [13.847, 13.731, 13.663], [9.722, 8.595, 11.087], [2.123, 0.945, 5.502], [0.274, 5.128, 11.331], [10.065, 11.258, 0.178]]}}, "run_times": ["melt and quench on a learned NEP in LAMMPS, and an anneal on PET-MAD-S 1.6, 6 runs (100 atoms): 1,367 to 1,681 s each on 4 vCPUs (AMD EPYC).", "r²SCAN+rVV10 relaxation in VASP, 6 runs (100 atoms): 370 to 2,430 s each on 16 vCPUs (AMD EPYC).", "r²SCAN response to a field in VASP, 4 runs (100 atoms): 1,634 to 2,704 s each on 16 vCPUs (AMD EPYC).", "r²SCAN+rVV10 force constants in VASP, 4 runs (100 atoms): 497 to 1,230 s each on 16 vCPUs (AMD EPYC, Intel Xeon).", "r²SCAN+rVV10 elastic constants in VASP, with no result: 2,352 s on 16 vCPUs (Intel Xeon).", "HSE06 levels in VASP, 4 runs (100 atoms): 135 to 202 s each on 16 vCPUs (AMD EPYC, Intel Xeon).", "r²SCAN optical spectrum in VASP, 4 runs (100 atoms): 536 to 813 s each on 16 vCPUs (AMD EPYC).", "r²SCAN+rVV10 elastic constants in VASP, 5 runs (100 atoms): 710 to 1,580 s each on 16 vCPUs (AMD EPYC, Intel Xeon)."]}